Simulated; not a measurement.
{"formula": "GeSb2Te4", "space_group": "Pbam", "property": "lattice thermal conductivity", "of": {"temperature_K": 300}, "method": {"name": "the phonons' Boltzmann equation by relaxation times, with three-phonon and isotope scattering, and wave-like tunnelling between branches, on forces from r²SCAN+rVV10", "program": "The DFT code and phono3py 4.13, with our own scripts for the force constants", "known_error": "In our tests near 300 K, some in PBEsol, crystals that were too anharmonic for this method or had imaginary modes came out at 0.3 to 4 times the measured value."}, "notes": ["The crystal is taken as perfectly ordered, and any mixing of its elements on one kind of site, as in a solid solution, would usually lower the conductivity, and greatly if their masses differ widely.", "An element's sites are numbered in the order in which the structure lists them.", "Wavevectors q are in the reciprocal axes of the conventional cell.", "The values leave out spin–orbit coupling.", "The remaining notes are on the crystal's structure and ground state.", "Without spin–orbit coupling, a narrow gap in r²SCAN+rVV10 of a compound of Sb, Te, Hg or Tl can be too wide as well as too narrow."], "caution": "Some of these results are doubtful; see the notes after them.", "values": {"conductivity_W_per_m_K": null}, "structure": {"cell": {"a": 8.022, "b": 14.026, "c": 4.152}, "sites": [["Ge", "2a", 0, 0, 0], ["Sb", "4h", 0.1686, 0.3593, 0.5], ["Te", "4g", 0.1021, 0.8003, 0], ["Te", "4h", 0.2444, 0.0512, 0.5]], "relaxed_in": "r²SCAN+rVV10", "starting_structure": "a calculated one from the Alexandria database"}, "ground_state": {"method": "r²SCAN+rVV10", "program": "dft", "energy_above_hull_meV_per_atom": 83, "magnetic_order": "none"}, "notes_on_the_results": {"notes": ["The conductivity isn't settled, since the fitted force constants give imaginary phonons, among them a long sound wave of 0.9i cm⁻¹ at q = (0, 0, 1/15) (in the Brillouin zone of Pbam), moving the atoms mostly along a, with 63% of its kinetic energy on Te (34% on Te2 and 28% on Te1) and 29% on Sb, which may be the fit's error or a real instability.", "With the imaginary modes simply left out, phono3py gives 0.75 W/(m K) at 300 K, as a mean over directions, with principal values from 0.38 to 1.5. That is by relaxation times and tunnelling, and without four-phonon scattering. It may be far off, and counts as no value. In our test in DFT, five real crystals with modes of up to 110i cm⁻¹ came out at 0.3 to 1.9 times their measured conductivities.", "A separate calculation of its harmonic spectrum, by frozen waves, found no imaginary mode at its own wavevectors.", "The remaining notes are on the crystal's structure and ground state.", "Another structure of this formula, one from Alexandria in space group R-3m, whose strongest bonds, judged by their lengths, form layers, lies 75 meV per atom below the crystal."]}, "run_times": {"this_property": ["Drawing of randomly displaced supercells: 1 s on 4 vCPUs (AMD EPYC).", "r²SCAN+rVV10 single point, 104 runs: from 18 s (42 atoms, 12 k-points) to 84 s (70 atoms, 30 k-points) on 16 vCPUs, summing to 79 min.", "phono3py, harmonic phonons, after a fit of force constants to given forces (14 atoms, 525 q-points): 52 s on 16 vCPUs (AMD EPYC).", "phono3py, phonon Boltzmann transport by relaxation times with three-phonon scattering, after a fit of force constants to given forces (14 atoms, 525 q-points): 2.2 min on 16 vCPUs (AMD EPYC).", "Together these used 22 vCPU-hours."]}}